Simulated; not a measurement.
{"formula": "Hf3GeO8", "space_group": "I-42m", "property": "point defect", "of": {"defect": "N on O's site", "site": ["O", "8i", 0.2148, 0.2148, 0.4113]}, "method": {"name": "HSE06 supercell at one k-point, with the atoms held where r²SCAN left them after a search in PBEsol, and corrected for its size", "program": "VASP 6.6.1, with our DFT code for the band gap and the permittivities, and pydefect 0.10.1 for the correction", "known_error": "Only two deep acceptors' levels were checked, which were 0.06 and 0.13 eV deeper than measured."}, "notes": ["The remaining notes are on the crystal's structure and ground state.", "The gap in r²SCAN is typically 20 to 30% too narrow, by our tests."], "caution": "Some of these results are doubtful; see the notes after them.", "values": {"host_band_gap_eV": 6.38, "stable_charges": null, "transition_levels": [{"charges": "+3/+2", "above_valence_band_eV": 1.37, "below_conduction_band_eV": 5.01}, {"charges": "+2/-1", "above_valence_band_eV": null, "below_conduction_band_eV": null}]}, "structure": {"cell": {"a": 4.984, "c": 10.442}, "sites": [["Hf", "2a", 0, 0, 0], ["Hf", "4d", 0, 0.5, 0.25], ["Ge", "2b", 0, 0, 0.5], ["O", "8i", 0.1966, 0.1966, 0.1599], ["O", "8i", 0.2148, 0.2148, 0.4113]], "relaxed_in": "r²SCAN", "starting_structure": "a calculated one from the Materials Project"}, "ground_state": {"method": "r²SCAN", "program": "our DFT code", "energy_above_hull_meV_per_atom": 12, "magnetic_order": "none"}, "notes_on_the_results": {"notes": ["Charges from +3 to −1 were calculated, in a supercell of 60 atoms whose images lie 9.5 Å apart. There, at one mean-value k-point, away from Γ, VASP relaxed 15 defect structures with PBEsol, and then, with r²SCAN, the best at each charge that the defect held. A relaxation stops, often at its first step in the second functional, once it is predicted to gain under 4 meV more in the first or 8 meV in the second, and that gain is counted. One that runs out of steps may have up to 50 meV left. The size correction (after Kumagai and Oba) uses a static permittivity of 15 to 26 by axis. Of two sites it is on the one that is lowest at a charge of −1, by 0.63 eV in PBEsol. Its other charges were started only there, and on another site its levels may differ.", "VASP then ran HSE06 on five of the defect's structures and on the perfect cell, with the atoms held. Those are the states that were stable in r²SCAN or might become so, and the hybrid hasn't tested any other charge. The valence-band top is the perfect cell's highest level, moved by r²SCAN's step from its k-point to the true top, and the gap of 6.4 eV is HSE06's by our DFT code. These values leave out spin–orbit coupling, which narrows the ground state's gap by 0.04 eV.", "The study in r²SCAN has these doubts. The closed shell at a charge of +1 came out unstable beside a stable open one, from whose structure it wasn't started. So a lower form or spin of it may have been missed, and its energy and levels aren't settled. The hybrid ran only on its structures, so a level beside a charge of +1 isn't settled here either.", "As the Fermi level rises through the gap, the defect's charge seems to go from +3 to +2, then −1. (+3/+2) lies 1.37 eV above the valence-band top and 5.01 eV below the conduction-band bottom. (+2/−1) isn't settled, and came out 1.84 eV above the valence-band top and 4.55 eV below the conduction-band bottom. It takes more than one electron at once (negative U), and there the charge +1 lies 0.21 eV higher and 0 lies 0.11 eV higher.", "Counting from the valence-band top, the study from r²SCAN's energies, in the same gap, has (+3/+2) at 1.19 eV; (+2/0) at 1.73 eV; (0/−1) at 1.77 eV. Not all of that study's levels are settled.", "At a charge of −1, it has 1 Ge at 1.79 Å and 3 Hf at 2.15 to 2.30 Å, where O had 1 Ge at 1.77 Å and 3 Hf at 2.21 to 2.45 Å. At a charge of +2, with one unpaired electron and 72% of the atoms' spin on one N, it has 1 O at 1.40 Å, 1 Ge at 1.96 Å and 1 Hf at 2.25 Å, where O had 1 Ge at 1.77 Å and 3 Hf at 2.21 to 2.45 Å (of which 2 Hf are now 3.12 to 3.22 Å away), and lies 1.0 Å off the site. At a charge of +3, it has 2 O at 1.43 to 1.52 Å, 1 Ge at 1.92 Å and 1 Hf at 2.42 Å, where O had 1 Ge at 1.77 Å and 3 Hf at 2.21 to 2.45 Å (of which 2 Hf are now 3.14 to 3.57 Å away), and lies 1.3 Å off the site.", "No charge more positive than +3 was calculated, though it may reach one, so a level may be missing. Only the nearest neighbours are listed, so longer bonds may be left out.", "HSE06 often makes so wide a gap too narrow, by a few tenths of an eV or, in the widest, by over 2 eV, so levels may lie further from one edge or both than is given, and one just inside the true gap may be missed."]}, "run_times": {"this_property": ["Our DFT code, HSE06 single point with band energies (12 atoms, 75 k-points, bands at 6 k-points): 70 s on 16 vCPUs (AMD EPYC).", "Our DFT code, r²SCAN single point with band energies (12 atoms, 147 k-points, bands at 4 k-points): 12 s on 4 vCPUs (Intel Xeon Platinum 8259CL).", "Our DFT code, r²SCAN DFPT Γ-point phonons, permittivity and Born charges with their ground state (12 atoms, 75 k-points, further k-points of its own for the field's response): 65 s on 4 vCPUs (Intel Xeon 6975P-C).", "pydefect, finite-size charge corrections, 20 runs: 1 to 4 s each on 4 vCPUs, summing to 53 s.", "Its runs, timed or not, include those on the perfect crystal, and the semilocal search for the defect's structures."]}}